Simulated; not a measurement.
{"formula": "La3CrS6", "space_group": "Pnnm", "property": "orbital make-up of the electronic states", "method": {"name": "r²SCAN, with Löwdin's projections of the states", "program": "our DFT code", "known_error": "In our tests on 61 crystals, our DFT code and VASP agreed within 0.05 eV on a centre and 1 point on a share nine times in ten, but another choice of orbitals often changes a share by 10 to 60% of itself, and typically moves a centre by 0.1 eV, or by 0.3 for an early metal's d and 0.7 for a metal's p."}, "notes": ["Our DFT code projects the states on free atoms' orbitals, made orthogonal by Löwdin's method, and our own script averages over energy, so counts and shares are approximate.", "A shell's centre is the mean energy of the middle 80% of its filled states, over all its element's atoms, and its marks are the means around their 10% and 90% points. Its count includes its share of the bonds, so a formally empty shell has one too.", "The shares of the highest filled and the lowest empty state are means over any states that are degenerate with them. Those within 0.3 eV can differ, since a flatter band nearby can outweigh that state.", "The rest of the states lies in shells that aren't named, such as most elements' outer s, or in no orbital, as between the atoms. Most metals' empty p shells aren't projected on, so their neighbours' counts and shares take in part of that weight.", "The d shell of La is wide enough to take in part of the neighbours' states, so its weight in the filled states can be too high.", "The f shell of La is empty in the free atom, so its count is mixed in from other states, and its weight in the filled states depends much on the projection.", "r²SCAN puts the empty f levels of La too low, so their share of the lowest empty states can be too high.", "The remaining notes are on the crystal's structure and ground state.", "r²SCAN can choose the wrong magnetic order, or give one to a crystal that really has none."], "caution": "The crystal's structure or ground state is in some doubt; see the notes after the results.", "structure": {"cell": {"a": 13.889, "b": 16.445, "c": 3.97}, "sites": [["La", "4g", 0.2395, 0.0967, 0], ["La", "4g", 0.3223, 0.8526, 0], ["La", "4g", 0.4468, 0.2848, 0], ["Cr", "2a", 0, 0, 0], ["Cr", "2c", 0, 0.5, 0], ["S", "4g", 0.0989, 0.2449, 0], ["S", "4g", 0.1245, 0.902, 0], ["S", "4g", 0.1738, 0.4813, 0], ["S", "4g", 0.189, 0.7109, 0], ["S", "4g", 0.4221, 0.5704, 0], ["S", "4g", 0.4763, 0.0946, 0]], "relaxed_in": "r²SCAN", "starting_structure": "a calculated one from the Materials Project"}, "values": {"filled_shells": {"La 5d": {"electrons_per_atom": 1.8, "centre_eV": null, "lower_mark_eV": null, "upper_mark_eV": -1.4}, "La 4f": {"electrons_per_atom": 0.2, "centre_eV": -1.87, "lower_mark_eV": -4.4, "upper_mark_eV": -0.8}, "Cr 3d": {"electrons_per_atom": 4.6, "centre_eV": -2.14, "lower_mark_eV": -4.5, "upper_mark_eV": -0.8}, "S 3p": {"electrons_per_atom": 4.7, "centre_eV": -2.44, "lower_mark_eV": -4.0, "upper_mark_eV": -1.0}}, "shares_within_0.3_eV_of_the_valence_band_top_percent": {"S 3p": 85, "Cr 3d": 6, "La 4f": 3, "La 5d": 3, "the rest": 3}, "shares_within_0.3_eV_of_the_conduction_band_bottom_percent": {"La 5d": 69, "Cr 3d": 14, "S 3p": 6, "La 4f": 5, "the rest": 6}, "shares_of_the_highest_filled_state_percent": {"S 3p": 92, "La 4f": 3, "La 5d": 2, "the rest": 3}, "shares_of_the_lowest_empty_state_percent": {"La 5d": 74, "Cr 3d": 13, "S 3p": 4, "La 4f": 2, "the rest": 6}, "other_spins_edge_below_the_valence_band_top_eV": 0.05, "other_spins_edge_above_the_conduction_band_bottom_eV": 0.27, "top_and_bottom_have_opposite_spins": true}, "ground_state": {"method": "r²SCAN", "program": "our DFT code", "energy_above_hull_meV_per_atom": 23, "magnetic_order": "ferromagnetic", "kind_of_order_is_decided_in_this_method": false}, "notes_on_the_results": {"notes": ["Part of La 5d lies far down, among the s bands, which pull its lower mark down to −12.0 eV, and can pull its centre too, which comes out at −3.88 eV, so neither is given as a value.", "Energies are from the valence-band top, and states are counted down to −12 eV, or −17 for La 5d, Cr 3d and S 3p. A shell may have gaps between its marks, so its centre is a mean and needn't be a level. Weight in a distant band can pull a mark far out, and the centre too.", "The remaining notes are on the crystal's structure and ground state.", "The magnetic order is undecided, since the lowest states are too close to rank with confidence.", "The gap depends on the order: in r²SCAN and on the same k-points, another state, with opposed spins and no net moment, has a gap that is 0.09 eV wider.", "Without a U, the gap in r²SCAN of a compound with moments on an open d shell can be several times too narrow."]}, "run_times": {"this_property": ["Our DFT code, r²SCAN single point with density of states (40 atoms, 72 k-points, 224-point k-mesh for the density of states, spin-polarised): 9.6 min on 16 vCPUs (AMD EPYC)."]}}